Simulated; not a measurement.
{"formula": "Li3AgNp2S6", "space_group": "C2/m", "property": "Bader charges", "method": {"name": "r²SCAN, with Bader's analysis of the density", "program": "our DFT code", "known_error": "In our tests on over 100 crystals, our DFT code's and VASP's mean charges of an element differed by 0.01 e in the median, and by about 0.3 e at most, in perchlorates, where our DFT code's match a calculation with all the electrons."}, "notes": ["Sites are numbered by element in the order of the structure's list, and are given only where an element's atoms differ by 0.05 e or more.", "A Bader charge is not an oxidation state: in a salt it's usually smaller, and in an alloy it also counts how the atoms share the space.", "Our own script averages the atoms' charges, and gives any maximum of the density on a bond between two like atoms of a non-metal or metalloid to those atoms.", "The values leave out spin–orbit coupling.", "The remaining notes are on the crystal's structure and ground state.", "A partly filled 5f shell has several states in r²SCAN, and a calculation can end in one that is up to 0.1 eV per atom above the lowest, with another gap and another ranking of the magnetic orders.", "The ground state's moments on neptunium are the spins alone, without the orbital moments that spin–orbit coupling brings. The real moments on neptunium, and their order, may be quite different, or they may vanish.", "r²SCAN puts the filled 5f levels of neptunium too high and the empty ones too low, so the real gap may be much wider than r²SCAN's.", "r²SCAN can choose the wrong magnetic order, or give one to a crystal that really has none."], "structure": {"cell": {"a": 16.467, "b": 3.951, "c": 7.65, "beta": 104.39}, "sites": [["Li", "2a", 0, 0, 0], ["Li", "4i", 0.3395, 0, 0.6713], ["Ag", "2c", 0, 0, 0.5], ["Np", "4i", 0.3437, 0, 0.1901], ["S", "4i", 0.1693, 0, 0.0697], ["S", "4i", 0.1723, 0, 0.5817], ["S", "4i", 0.4969, 0, 0.7571]], "relaxed_in": "r²SCAN", "starting_structure": "a calculated one from the Alexandria database"}, "values": {"mean_charges_e": {"Li": 0.91, "Ag": 0.46, "Np": 2.02, "S": -1.2}, "charges_of_unlike_sites_e": {"S1": -1.24, "S2": -1.21, "S3": -1.16}, "mean_basin_volumes_Å3": {"Li": 3.9, "Ag": 18.4, "Np": 18.9, "S": 28.9}}, "ground_state": {"method": "r²SCAN", "program": "our DFT code", "energy_above_hull_meV_per_atom": 26, "magnetic_order": "antiferromagnetic"}, "run_times": {"this_property": ["Our DFT code, r²SCAN single point with Bader charges (24 atoms, 144 k-points, spin-polarised): 2.6 min on 16 vCPUs (AMD EPYC)."]}}